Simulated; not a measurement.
{"material": "amorphous SiO₂/largely crystalline HfO₂ with an oxide layer of 75% Tb and 25% Pr", "family": "dipole layers between amorphous silica and largely crystalline hafnia", "design": {"dopant": "Pr", "codopant": "Tb", "share": 75}, "added_cations_1e14_per_cm2": {"Pr": 1.81, "Tb": 5.44}, "method": "Learned potentials made this structure. NEP89 quenched the two films, and PET-MAD relaxed them, and then, with every mass set to 25 u, melted the middle of the stack at 5000 K, held it at 3200 K for 4.5 ps, cooled it to 1400 K in 9 ps and then to 100 K, and relaxed it. r²SCAN in our DFT code at 500 eV (PAW, Γ point, dipole correction) then relaxed it for up to 12 steps, towards 0.12 eV/Å. Atoms tagged 0 stayed where the potentials put them, and those tagged 2 moved as one body. The undoped stacks' and crystalline oxides' values were calculated beforehand in our DFT code, with the same PAW files. A threshold shift is the vacuum step of a blank, which is the same stack with a layer of HfO₂, less this stack's. The learned potential is poor for open 4f shells, so it melted La in place of Pr, and only the DFT relaxation tells the two apart. There Pr is trivalent, with its 4f electrons held in the core, so their levels are left out of the gap. The learned potential is poor for open 4f shells, so it melted Y in place of Tb, and only the DFT relaxation tells the two apart. There Tb is trivalent, with its 4f electrons held in the core, so their levels are left out of the gap.", "check_against_measurements": "This method missed its check: for six elements, differences between mean shifts were 0.32 V off, where 0.25 was allowed and predicting no change gives 0.44. That supports a large change's direction, and not its size. The other quantities are unchecked. No measured shift was compared for Pr. No measured shift was compared for Tb.", "limits": "There is no silicon channel, gate metal or fixed charge, and the layer was put at the interface by hand. The potentials have no explicit long-range electrostatics. PET-MAD's energies favour large dipoles more than r²SCAN's do, so it probably exaggerates differences between layers. The slab's free faces can set its gap. The melt's height is fixed by an assumed volume for each oxide, which the added thickness mostly repeats.", "note": "This is one small glass. Its step scatters from glass to glass by 0.6 to 1.2 V, depending on the layer, so only the mean of many is a prediction. A state's shares are as our DFT code divides it among the atoms, and another division would give other shares.", "caution": "Some of these results are doubtful; see the notes after them.", "zero_of_the_shifts": "The blank only adds HfO₂ to HfO₂, which should shift nothing, yet its vacuum step lies 0.26 ± 0.05 V from that of the stack with no layer, for an unknown cause. So the zero of these shifts is unsure by about that much, and those from the blank were mostly more negative than the measured ones.", "threshold_shift_of_all_cells_V": {"mean": -0.464, "standard_error": 0.074, "cells": 128, "mean_from_the_stack_with_no_layer": -0.199}, "r2SCAN": {"vacuum_step_hafnia_less_silica_eV": -0.589, "slab_gap_eV": 3.374, "highest_filled_state_shares": {"O": 0.91, "Si": 0.0, "Hf": 0.01, "Tb": 0.03, "Pr": 0.05}, "lowest_empty_state_shares": {"O": 0.53, "Si": 0.04, "Hf": 0.09, "Tb": 0.22, "Pr": 0.12}, "threshold_shift_V": -1.107, "largest_force_left_eV_per_angstrom": 0.092, "dopants": {"Pr": {"effective_coordination_number": 4.02, "oxygen_bond_angstrom": 2.328, "share_of_its_oxygens_on_Si": 0.44, "share_of_its_oxygens_on_Hf": 0.44}, "Tb": {"effective_coordination_number": 4.98, "oxygen_bond_angstrom": 2.266, "share_of_its_oxygens_on_Si": 0.38, "share_of_its_oxygens_on_Hf": 0.58}}, "Si_O_Si_bridges": 43, "oxygens_on_one_Si": 10, "O_O_bonds": 0}, "structure_from_the_learned_potentials": {"cell_angstrom": [10.5, 10.5, 29.0], "elements": "O O O O O Si Si O O O O O O O Si O O Si O O O Si Si Si Si O O Si O O O Si O Si O O O O O O O Si O O O Si O Si O O Si Si O O Si O Si O O Si Si O O O Si O Si O O Si O Si O O O O Hf Hf O Hf Hf O O O O O O O O Hf O O Hf Hf O Hf O Hf Hf O O O Hf O Hf Hf O Hf O Hf O O O O Hf O Hf Hf O Hf O Hf O Hf O O O O O O O O O O O O O O O Hf Hf Hf O O O O Tb Tb Tb O Tb O Pr Tb O O O Tb O O O Pr O O", "tags": "00010000110000011110000101110100111110010010011010111110110100111001111021121221221111122221212221111121122211212212122211121112221211222121211211111111111111111111", "positions_angstrom": [[8.595, 2.858, 5.022], [7.49, 2.323, 7.332], [4.572, 2.184, 7.616], [5.011, 6.498, 11.343], [8.938, 7.068, 8.273], [7.246, 3.088, 5.923], [4.482, 1.883, 6.027], [7.182, 4.684, 6.205], [7.348, 3.066, 11.693], [3.604, 2.373, 9.924], [0.291, 10.341, 7.686], [3.583, 8.041, 5.57], [9.866, 8.601, 5.98], [5.073, 6.066, 6.134], [10.054, 2.414, 5.624], [10.367, 5.038, 11.965], [2.37, 6.092, 11.797], [4.955, 2.034, 9.118], [5.166, 0.389, 9.148], [5.875, 2.416, 5.343], [7.478, 7.368, 6.172], [3.532, 6.531, 6.174], [8.811, 2.454, 8.254], [5.592, 7.917, 10.862], [6.568, 6.095, 6.708], [8.705, 3.594, 9.365], [2.984, 10.43, 10.405], [3.364, 1.362, 11.16], [2.935, 6.519, 7.694], [3.502, 5.016, 9.703], [10.207, 0.818, 5.286], [3.209, 9.513, 6.158], [4.012, 4.743, 15.18], [9.977, 9.077, 11.581], [10.495, 10.417, 12.262], [0.702, 8.974, 16.168], [9.027, 1.146, 9.194], [2.65, 5.409, 5.36], [6.499, 6.269, 8.33], [6.106, 3.119, 9.526], [4.184, 0.282, 5.782], [2.167, 3.931, 5.901], [1.044, 5.776, 9.561], [8.343, 9.506, 7.799], [10.048, 2.59, 7.234], [7.69, 6.665, 9.32], [4.885, 1.367, 11.856], [9.527, 10.202, 8.696], [7.634, 5.446, 10.46], [0.786, 3.398, 5.198], [3.787, 5.393, 11.285], [10.432, 7.62, 16.387], [9.83, 9.303, 9.982], [4.541, 8.428, 9.752], [0.857, 6.07, 11.199], [2.064, 4.099, 7.536], [3.915, 9.792, 9.19], [9.097, 7.424, 15.455], [1.741, 9.798, 5.562], [7.368, 3.831, 10.263], [8.673, 8.107, 7.004], [3.147, 9.31, 7.76], [0.154, 7.55, 11.671], [5.85, 8.948, 12.083], [7.172, 9.552, 12.814], [3.262, 2.797, 5.496], [2.335, 5.307, 8.606], [7.103, 7.875, 10.197], [7.332, 0.64, 12.414], [6.317, 1.945, 12.423], [8.529, 8.698, 12.354], [0.245, 10.005, 6.096], [3.939, 2.65, 23.912], [5.058, 2.713, 20.184], [2.563, 9.636, 19.836], [1.497, 2.649, 23.972], [8.902, 0.846, 19.781], [2.647, 4.398, 23.546], [9.147, 7.898, 21.958], [7.052, 7.86, 15.76], [0.058, 6.148, 22.448], [9.188, 9.653, 23.908], [7.75, 9.574, 20.033], [4.81, 4.711, 18.261], [0.797, 3.097, 14.401], [7.528, 7.875, 18.09], [2.314, 1.139, 18.189], [9.187, 2.653, 23.91], [6.746, 2.65, 23.965], [2.646, 0.898, 23.545], [6.426, 0.901, 22.147], [5.056, 6.083, 20.369], [7.893, 4.4, 23.539], [3.664, 4.397, 19.892], [1.497, 9.647, 23.971], [0.06, 2.65, 22.442], [9.149, 0.906, 21.954], [1.092, 2.64, 18.764], [3.65, 0.896, 19.78], [3.526, 1.42, 14.907], [10.3, 6.126, 20.255], [2.519, 2.679, 20.182], [2.646, 7.897, 23.548], [10.121, 7.598, 18.06], [1.041, 6.038, 18.66], [5.308, 6.151, 22.438], [6.422, 4.401, 22.148], [7.893, 7.899, 23.54], [7.429, 4.45, 18.373], [6.374, 2.601, 18.506], [3.899, 0.901, 21.96], [4.935, 7.775, 18.48], [6.746, 6.151, 23.963], [3.939, 9.653, 23.917], [8.908, 7.931, 19.789], [3.898, 7.904, 21.961], [3.548, 7.878, 19.878], [7.896, 0.901, 23.537], [1.175, 0.899, 22.156], [0.062, 9.648, 22.441], [2.474, 6.073, 20.151], [8.852, 4.381, 19.844], [7.807, 6.217, 20.118], [5.309, 2.65, 22.439], [7.832, 2.612, 20.027], [7.462, 0.833, 18.272], [10.322, 2.714, 20.338], [1.173, 4.401, 22.16], [1.499, 6.148, 23.978], [3.942, 6.151, 23.914], [10.233, 1.133, 18.272], [6.747, 9.651, 23.966], [8.626, 4.588, 14.57], [2.33, 7.515, 18.116], [9.144, 4.406, 21.955], [3.895, 4.404, 21.958], [9.188, 6.15, 23.919], [5.027, 9.678, 20.295], [1.174, 7.894, 22.159], [6.229, 9.616, 18.602], [5.308, 9.651, 22.442], [6.322, 6.171, 18.699], [4.992, 0.875, 18.261], [6.424, 7.901, 22.149], [6.887, 6.663, 14.092], [6.277, 2.889, 16.533], [6.266, 4.519, 15.008], [3.078, 3.178, 13.931], [10.208, 4.238, 15.861], [5.991, 6.281, 16.532], [8.825, 6.342, 13.284], [2.197, 1.92, 12.108], [10.443, 2.202, 12.517], [1.096, 9.79, 18.181], [0.746, 6.163, 16.297], [5.903, 9.274, 16.615], [7.016, 9.472, 14.394], [3.734, 5.986, 16.811], [2.226, 4.405, 18.142], [4.167, 4.183, 12.232], [10.266, 9.583, 20.142], [5.424, 0.881, 15.623], [6.068, 2.562, 13.865], [10.186, 4.268, 18.187]]}, "structure_after_r2SCAN": {"cell_angstrom": [10.5, 10.5, 29.0], "elements": "O O O O O Si Si O O O O O O O Si O O Si O O O Si Si Si Si O O Si O O O Si O Si O O O O O O O Si O O O Si O Si O O Si Si O O Si O Si O O Si Si O O O Si O Si O O Si O Si O O O O Hf Hf O Hf Hf O O O O O O O O Hf O O Hf Hf O Hf O Hf Hf O O O Hf O Hf Hf O Hf O Hf O O O O Hf O Hf Hf O Hf O Hf O Hf O O O O O O O O O O O O O O O Hf Hf Hf O O O O Tb Tb Tb O Tb O Pr Tb O O O Tb O O O Pr O O", "tags": "00010000110000011110000101110100111110010010011010111110110100111001111021121221221111122221212221111121122211212212122211121112221211222121211211111111111111111111", "positions_angstrom": [[8.595, 2.858, 5.022], [7.49, 2.323, 7.332], [4.572, 2.184, 7.616], [5.077, 6.429, 11.294], [8.938, 7.068, 8.273], [7.246, 3.088, 5.923], [4.482, 1.883, 6.027], [7.182, 4.684, 6.205], [7.381, 2.973, 11.662], [3.601, 2.314, 9.912], [0.291, 10.341, 7.686], [3.583, 8.041, 5.57], [9.866, 8.601, 5.98], [5.073, 6.066, 6.134], [10.054, 2.414, 5.624], [10.53, 4.947, 11.912], [2.47, 6.1, 11.753], [4.963, 2.012, 9.113], [5.189, 0.366, 9.114], [5.875, 2.416, 5.343], [7.478, 7.368, 6.172], [3.532, 6.531, 6.174], [8.811, 2.454, 8.254], [5.638, 7.868, 10.866], [6.568, 6.095, 6.708], [8.702, 3.604, 9.345], [3.014, 10.367, 10.391], [3.41, 1.287, 11.141], [2.935, 6.519, 7.694], [3.513, 4.971, 9.673], [10.207, 0.818, 5.286], [3.209, 9.513, 6.158], [4.38, 4.512, 15.165], [10.049, 9.048, 11.56], [10.532, 10.385, 12.262], [1.038, 8.693, 16.102], [9.016, 1.143, 9.188], [2.65, 5.409, 5.36], [6.499, 6.269, 8.33], [6.108, 3.108, 9.52], [4.184, 0.282, 5.782], [2.167, 3.931, 5.901], [1.061, 5.793, 9.534], [8.343, 9.506, 7.799], [10.048, 2.59, 7.234], [7.7, 6.644, 9.318], [4.951, 1.291, 11.785], [9.527, 10.202, 8.696], [7.657, 5.424, 10.462], [0.786, 3.398, 5.198], [3.849, 5.33, 11.252], [10.794, 7.335, 16.355], [9.876, 9.291, 9.963], [4.604, 8.41, 9.752], [0.962, 6.051, 11.17], [2.064, 4.099, 7.536], [3.951, 9.757, 9.177], [9.431, 7.112, 15.444], [1.741, 9.798, 5.562], [7.374, 3.806, 10.267], [8.673, 8.107, 7.004], [3.147, 9.31, 7.76], [0.24, 7.51, 11.64], [5.919, 8.83, 12.142], [7.282, 9.425, 12.81], [3.262, 2.797, 5.496], [2.335, 5.307, 8.606], [7.137, 7.868, 10.179], [7.387, 0.508, 12.373], [6.386, 1.813, 12.377], [8.618, 8.59, 12.299], [0.245, 10.005, 6.096], [4.364, 2.354, 23.867], [5.479, 2.423, 20.139], [2.974, 9.367, 19.81], [1.922, 2.353, 23.928], [9.318, 0.558, 19.741], [3.071, 4.103, 23.502], [9.571, 7.602, 21.913], [7.366, 7.64, 15.765], [0.483, 5.852, 22.403], [9.612, 9.358, 23.863], [8.151, 9.286, 20.006], [5.251, 4.394, 18.212], [1.09, 2.96, 14.494], [7.91, 7.631, 18.03], [2.732, 0.86, 18.158], [9.611, 2.357, 23.866], [7.17, 2.355, 23.92], [3.07, 0.603, 23.501], [6.851, 0.605, 22.102], [5.488, 5.764, 20.325], [8.317, 4.104, 23.494], [4.09, 4.105, 19.852], [1.922, 9.351, 23.926], [0.485, 2.354, 22.397], [9.574, 0.611, 21.91], [1.515, 2.36, 18.718], [4.058, 0.624, 19.738], [3.781, 1.157, 14.964], [10.719, 5.839, 20.225], [2.93, 2.395, 20.144], [3.07, 7.602, 23.503], [10.498, 7.298, 18.021], [1.453, 5.762, 18.643], [5.733, 5.855, 22.393], [6.847, 4.105, 22.103], [8.318, 7.604, 23.495], [7.878, 4.174, 18.303], [6.803, 2.323, 18.465], [4.323, 0.605, 21.916], [5.321, 7.454, 18.452], [7.171, 5.855, 23.919], [4.364, 9.357, 23.873], [9.311, 7.659, 19.758], [4.322, 7.609, 21.916], [3.944, 7.607, 19.849], [8.32, 0.605, 23.493], [1.599, 0.604, 22.112], [0.486, 9.352, 22.396], [2.898, 5.792, 20.113], [9.276, 4.099, 19.81], [8.225, 5.94, 20.065], [5.733, 2.354, 22.394], [8.249, 2.332, 19.97], [7.875, 0.533, 18.236], [10.743, 2.423, 20.291], [1.597, 4.105, 22.116], [1.924, 5.852, 23.934], [4.366, 5.855, 23.87], [10.638, 0.86, 18.238], [7.172, 9.356, 23.921], [8.912, 4.306, 14.378], [2.702, 7.274, 18.1], [9.568, 4.111, 21.911], [4.32, 4.109, 21.913], [9.612, 5.854, 23.874], [5.436, 9.398, 20.238], [1.599, 7.599, 22.114], [6.627, 9.346, 18.57], [5.732, 9.356, 22.397], [6.736, 5.879, 18.665], [5.405, 0.624, 18.197], [6.849, 7.606, 22.104], [7.152, 6.493, 14.09], [6.75, 2.59, 16.475], [6.605, 4.272, 14.99], [3.377, 2.937, 13.98], [10.41, 4.064, 15.871], [6.394, 6.011, 16.52], [9.075, 6.219, 13.24], [2.295, 1.824, 12.148], [10.603, 2.208, 12.616], [1.499, 9.507, 18.131], [1.118, 5.892, 16.259], [6.174, 9.004, 16.607], [7.256, 9.332, 14.4], [4.121, 5.746, 16.82], [2.656, 4.141, 18.129], [4.215, 4.099, 12.166], [10.677, 9.292, 20.085], [5.735, 0.632, 15.644], [6.117, 2.378, 13.835], [10.61, 4.006, 18.175]]}, "notes_on_the_results": {"known_limit": "Where our DFT code holds a lanthanide's 4f shell in the core, it uses pslibrary's PAW files with an added f projector. That projector was set by agreement with VASP, so a repeat in VASP isn't wholly independent. "}, "run_times": ["melt and quench of 2 cells with the learned potential PET-MAD, 64 runs (164 atoms): 2,642 to 5,636 s each on 4 vCPUs (AMD EPYC, Intel Xeon).", "r²SCAN relaxation in our DFT code, 128 runs (164 atoms): 145 to 1,518 s each on 16 vCPUs (AMD EPYC, Intel Xeon).", "HSE06 single point in our DFT code, 4 runs (164 atoms): 459 to 726 s each on 16 vCPUs (AMD EPYC)."]}